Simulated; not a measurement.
{"formula": "Na2Ni2B12O21", "space_group": "C2/c", "property": "band gap", "method": {"name": "HSE06, without phonons or spin–orbit coupling", "program": "dft", "known_error": "In our tests on 44 magnetic insulators of 3d metals, HSE06 missed the measured gap, mostly an edge of absorption, by 0.7 eV on average, and was usually too wide."}, "notes": ["Excitations within a partly filled d shell can absorb light far below this gap.", "Coordinates of k are in the reciprocal axes of the conventional cell.", "The remaining notes are on the crystal's structure and ground state.", "r²SCAN+U can choose the wrong magnetic order, or give one to a crystal that really has none."], "structure": {"cell": {"a": 22.803, "b": 4.487, "c": 17.073, "beta": 123.91}, "sites": [["Na", "8f", 0.141, 0.049, 0.4906], ["Ni", "8f", 0.0475, 0.0061, 0.1057], ["B", "8f", 0.0142, 0.4576, 0.8273], ["B", "8f", 0.0552, 0.4907, 0.9927], ["B", "8f", 0.0879, 0.1495, 0.7981], ["B", "8f", 0.1652, 0.2466, 0.2944], ["B", "8f", 0.1604, 0.4717, 0.1557], ["B", "8f", 0.2461, 0.3707, 0.8184], ["O", "4e", 0, 0.3645, 0.25], ["O", "8f", 0.0266, 0.3609, 0.4069], ["O", "8f", 0.0387, 0.2072, 0.9959], ["O", "8f", 0.0485, 0.2377, 0.7054], ["O", "8f", 0.0771, 0.2673, 0.8622], ["O", "8f", 0.1034, 0.3569, 0.5753], ["O", "8f", 0.1323, 0.2672, 0.1985], ["O", "8f", 0.1435, 0.05, 0.3344], ["O", "8f", 0.1938, 0.2834, 0.1202], ["O", "8f", 0.2079, 0.3159, 0.7246], ["O", "8f", 0.2217, 0.4259, 0.3558]], "relaxed_in": "r²SCAN+U (U = 2.4 eV on Ni)", "starting_structure": "a measured one from the Crystallography Open Database"}, "values": {"band_gap_eV": 5.44, "gap_type": "direct", "valence_top_at": "zone-boundary point k = (0.5, 0.5, 0)", "conduction_bottom_at": "zone-boundary point k = (0.5, 0.5, 0)", "least_direct_gap_eV": 5.44, "sizes_of_the_largest_moments_within_atomic_spheres_μB": {"Ni": 1.72}}, "ground_state": {"method": "r²SCAN+U", "program": "dft", "energy_above_hull_meV_per_atom": 0, "band_gap_eV": 4.13, "magnetic_order": "antiferromagnetic"}, "run_times": {"this_property": ["HSE06 single point with band energies (74 atoms, 12 k-points, bands at 3 k-points, spin-polarised): 2.0 min on 32 vCPUs (AMD EPYC)."]}}